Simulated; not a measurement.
{"series": "Ru(acac)2* + O* → Ru(CH3C(O)CHC(CH2)O)(acac)* + OH* (acac is acetylacetonate, C5H7O2), on the clean faces of conductors", "what_changes": "the face", "about": "These values are gathered from the members' own records, and the series may have further members that aren't given here. A pair of members is compared in the methods that have both. The methods disagree on it if two put it in opposite orders, each by more than any stated margin, and it's otherwise too close to tell if one is within that margin. Signs are counted likewise. A percentage is null where the mean size is within the margin. Agreement between methods doesn't show that they're right.", "quantities": [{"quantity": "the reaction's energy, in eV", "methods_and_checks": ["Plane-wave PAW DFT. rev-vdW-DF2 made the structures and vibrations, from starts that learned potentials proposed, and r²SCAN+rVV10, optB88-vdW and RPBE are single points on those structures. optB88-vdW is close kin to rev-vdW-DF2, so their agreement shows little, and RPBE has no dispersion, so it binds large fragments too weakly. A star marks what is adsorbed. Each fragment is alone in its cell on a clean face, where a film that grows is crowded and rough. Energies are electronic, with no zero-point energy unless they say so. Against 9 binding energies of H, O and small molecules on Ru, Rh and Ir, derived from measurements, the mean absolute error was 0.33 eV (29% of the mean size) in rev-vdW-DF2, 0.49 (43%) in r²SCAN+rVV10, 0.33 (29%) in optB88-vdW and 0.29 (25%) in RPBE. In rev-vdW-DF2, all of them were too strong. RPBE's error is mostly that of NH₃ and two alkanes, which it binds too weakly or not at all. In rev-vdW-DF2, 7 differences between them of over 0.2 eV (0.61 on average) were 25% off, and 100% had the right sign. So rev-vdW-DF2 missed our pass mark (0.2 eV and 25%, with differences under 50% off and 85% right in sign). Trends between faces are barely tested. No measured case had a halogen, a precursor or a large ligand, or was on Mo or a compound. In all 26 whole reactions that were checked against tabulated enthalpies (of metal halides, carbonyls and RuO₄), all four methods put the way from the gaseous precursor to the film too far uphill, by a mean 1.6 to 1.9 eV a molecule (47% to 57% of the mean size). Their spread doesn't show this error, and how it's shared among the steps is unknown."], "members": [{"member": "Ru(0001)", "rev-vdW-DF2": 0.06, "r²SCAN+rVV10": 0.0, "optB88-vdW": 0.09, "RPBE": 0.12}, {"member": "Ru(10-11)", "rev-vdW-DF2": -0.13, "r²SCAN+rVV10": -0.34, "optB88-vdW": -0.12, "RPBE": 0.21}, {"member": "Ru(10-15)", "rev-vdW-DF2": -0.12, "r²SCAN+rVV10": -0.18, "optB88-vdW": -0.08, "RPBE": -0.01}], "agreement": {"margin": 0.05, "all methods but RPBE": {"on_each_member's_sign": {"agree": 2, "disagree": 0, "too_close_to_tell": 1}, "on_each_pair's_order": {"agree": 2, "disagree": 0, "too_close_to_tell": 1}}, "all methods": {"on_each_member's_sign": {"agree": 0, "disagree": 1, "too_close_to_tell": 2}, "on_each_pair's_order": {"agree": 1, "disagree": 2}}, "r²SCAN+rVV10 against rev-vdW-DF2": {"on_each_member's_sign": {"agree": 2, "disagree": 0, "too_close_to_tell": 1}, "on_each_pair's_order": {"agree": 2, "disagree": 0, "too_close_to_tell": 1}, "mean_difference": -0.11, "mean_absolute_difference_as_percent_of_the_mean_size": 106.5, "mean_absolute_difference_in_changes_between_members_as_percent_of_their_mean_size": 78.9}, "optB88-vdW against rev-vdW-DF2": {"on_each_member's_sign": {"agree": 3, "disagree": 0}, "on_each_pair's_order": {"agree": 2, "disagree": 0, "too_close_to_tell": 1}, "mean_difference": 0.0267, "mean_absolute_difference_as_percent_of_the_mean_size": 25.8, "mean_absolute_difference_in_changes_between_members_as_percent_of_their_mean_size": 15.8}, "RPBE against rev-vdW-DF2": {"on_each_member's_sign": {"agree": 1, "disagree": 1, "too_close_to_tell": 1}, "on_each_pair's_order": {"agree": 1, "disagree": 1, "too_close_to_tell": 1}, "mean_difference": 0.17, "mean_absolute_difference_as_percent_of_the_mean_size": 164.5, "mean_absolute_difference_in_changes_between_members_as_percent_of_their_mean_size": 147.4}}}, {"quantity": "the barrier, as the rise from the reactants to the highest of them, the top and the products, in eV", "methods_and_checks": ["Plane-wave PAW DFT. rev-vdW-DF2 made the structures and vibrations, from starts that learned potentials proposed, and r²SCAN+rVV10, optB88-vdW and RPBE are single points on those structures. optB88-vdW is close kin to rev-vdW-DF2, so their agreement shows little, and RPBE has no dispersion, so it binds large fragments too weakly. A star marks what is adsorbed. Each fragment is alone in its cell on a clean face, where a film that grows is crowded and rough. Energies are electronic, with no zero-point energy unless they say so. Against 15 barriers of small molecules on Ru, Rh, Ir and NiAl, derived from measurements (three are those of functionals that match molecular beams, one of them RPBE), the mean absolute error was 0.41 eV (46% of the mean size) in rev-vdW-DF2, 0.50 (55%) in r²SCAN+rVV10, 0.35 (39%) in optB88-vdW and 0.16 (18%) in RPBE. On average rev-vdW-DF2 put the 7 from the gas 0.56 eV (77%) too low, the 5 splittings on the surface 0.29 eV (31%) too low and the 3 recombinations 0.28 eV (22%) too high. In rev-vdW-DF2, 29 differences between them of over 0.2 eV (0.87 on average) were 58% off, and 86% had the right sign. So rev-vdW-DF2 missed our pass mark (0.2 eV and 25%, with differences under 50% off and 85% right in sign). RPBE met it. Trends between faces are barely tested. No measured case had a halogen, a precursor or a large ligand, or was on Mo or a silicide. In all 26 whole reactions that were checked against tabulated enthalpies (of metal halides, carbonyls and RuO₄), all four methods put the way from the gaseous precursor to the film too far uphill, by a mean 1.6 to 1.9 eV a molecule (47% to 57% of the mean size). Their spread doesn't show this error, and how it's shared among the steps is unknown."], "members": [{"member": "Ru(0001)", "rev-vdW-DF2": 1.21, "r²SCAN+rVV10": 1.26, "optB88-vdW": 1.22, "RPBE": 1.03}, {"member": "Ru(10-11)", "rev-vdW-DF2": 1.12, "r²SCAN+rVV10": 1.05, "optB88-vdW": 1.04, "RPBE": 1.28}, {"member": "Ru(10-15)", "rev-vdW-DF2": 1.73, "r²SCAN+rVV10": 1.87, "optB88-vdW": 1.72, "RPBE": 1.91}], "agreement": {"margin": 0.05, "all methods but RPBE": {"on_each_member's_sign": {"agree": 3, "disagree": 0}, "on_each_pair's_order": {"agree": 3, "disagree": 0}}, "all methods": {"on_each_member's_sign": {"agree": 3, "disagree": 0}, "on_each_pair's_order": {"agree": 2, "disagree": 1}}, "r²SCAN+rVV10 against rev-vdW-DF2": {"on_each_member's_sign": {"agree": 3, "disagree": 0}, "on_each_pair's_order": {"agree": 3, "disagree": 0}, "mean_difference": 0.04, "mean_absolute_difference_as_percent_of_the_mean_size": 6.4, "mean_absolute_difference_in_changes_between_members_as_percent_of_their_mean_size": 34.4}, "optB88-vdW against rev-vdW-DF2": {"on_each_member's_sign": {"agree": 3, "disagree": 0}, "on_each_pair's_order": {"agree": 3, "disagree": 0}, "mean_difference": -0.0267, "mean_absolute_difference_as_percent_of_the_mean_size": 2.5, "mean_absolute_difference_in_changes_between_members_as_percent_of_their_mean_size": 14.8}, "RPBE against rev-vdW-DF2": {"on_each_member's_sign": {"agree": 3, "disagree": 0}, "on_each_pair's_order": {"agree": 2, "disagree": 1}, "mean_difference": 0.0533, "mean_absolute_difference_as_percent_of_the_mean_size": 12.8, "mean_absolute_difference_in_changes_between_members_as_percent_of_their_mean_size": 59.0}}}]}